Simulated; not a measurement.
{"series": "Nb in the voids of amorphous equal alloys of Ta", "what_changes": "the other metal", "about": "These values are gathered from the members' own records, and the series may have further members that aren't given here. A pair of members is compared in the methods that have both. The methods disagree on it if two put it in opposite orders, each by more than any stated margin, and it's otherwise too close to tell if one is within that margin. Signs are counted likewise. A percentage is null where the mean size is within the margin. Agreement between methods doesn't show that they're right.", "quantities": [{"quantity": "the mean solution energy of an extra atom that was put into a void, against its element, in eV", "methods_and_checks": ["Plane-wave PAW DFT, on paths that a learned potential proposed, in cells of 100 to 120 atoms that learned potentials quenched. The other methods are single points on them, and PBEsol's and RPBE's are scaled to their own volumes. This missed its check. In 16 scored cases in glasses of metals alone, the main method's mean barrier was on average 48% from the measured activation energy of diffusion (Hahn et al., 1987; Dörner and Mehrer, 1991; Sharma et al., 1994; Faupel et al., 2003; Rigoni et al., 2024), and too low in all, where our mark was 20%. So these single hops' barriers and rates shouldn't be taken for those of long-range diffusion. Changes between guests in one glass were off by a mean of 0.18 eV, or 65% of their measured size, and 8 of the 8 over 0.3 eV had the right sign. Ag's mean barrier in CuZr was 32% over a doubtful measurement that we had set aside beforehand. No solution energy was checked. Sites differ, so in nitrides and carbides a case's mean solution energy has a standard error of about 0.24 eV (34% of its typical size), and its mean barrier one of 0.23 eV (18%). In other hosts those are 0.16 eV (26%) and 0.18 eV (16%)."], "members": [{"member": "amorphous Co₅₀Ta₅₀"}, {"member": "amorphous Ni₅₀Ta₅₀", "note": "In 5 of 6 places it took a host atom's site. Its record has doubts on 2 of 6 places.", "PBEsol": 0.55, "RPBE": 0.54}, {"member": "amorphous Cu₅₀Ta₅₀", "note": "In 5 of 6 places it took a host atom's site. Its record has doubts on 1 of 6 places.", "r²SCAN": 0.62, "PBEsol": 0.63, "RPBE": 0.63}, {"member": "amorphous Ru₅₀Ta₅₀", "note": "In 2 of 6 places it took a host atom's site. Its record has doubts on 1 of 6 places.", "r²SCAN": 0.74, "PBEsol": 0.68, "RPBE": 0.68}]}, {"quantity": "the mean barrier of the lowest single hop that was found from where it came to rest, in eV", "methods_and_checks": ["Plane-wave PAW DFT, on paths that a learned potential proposed, in cells of 100 to 120 atoms that learned potentials quenched. The other methods are single points on them, and PBEsol's and RPBE's are scaled to their own volumes. This missed its check. In 16 scored cases in glasses of metals alone, the main method's mean barrier was on average 48% from the measured activation energy of diffusion (Hahn et al., 1987; Dörner and Mehrer, 1991; Sharma et al., 1994; Faupel et al., 2003; Rigoni et al., 2024), and too low in all, where our mark was 20%. So these single hops' barriers and rates shouldn't be taken for those of long-range diffusion. Changes between guests in one glass were off by a mean of 0.18 eV, or 65% of their measured size, and 8 of the 8 over 0.3 eV had the right sign. Ag's mean barrier in CuZr was 32% over a doubtful measurement that we had set aside beforehand. No solution energy was checked. Sites differ, so in nitrides and carbides a case's mean solution energy has a standard error of about 0.24 eV (34% of its typical size), and its mean barrier one of 0.23 eV (18%). In other hosts those are 0.16 eV (26%) and 0.18 eV (16%)."], "members": [{"member": "amorphous Co₅₀Ta₅₀"}, {"member": "amorphous Ni₅₀Ta₅₀", "note": "In 5 of 6 places it took a host atom's site. Its record has doubts on 2 of 6 places.", "r²SCAN": 1.55, "PBEsol": 1.51, "RPBE": 1.38}, {"member": "amorphous Cu₅₀Ta₅₀", "note": "In 5 of 6 places it took a host atom's site. Its record has doubts on 1 of 6 places.", "r²SCAN": 1.44, "PBEsol": 1.37, "RPBE": 1.24}, {"member": "amorphous Ru₅₀Ta₅₀", "note": "In 2 of 6 places it took a host atom's site. Its record has doubts on 1 of 6 places.", "r²SCAN": 1.46, "PBEsol": 1.45, "RPBE": 1.34}]}, {"quantity": "the mean energy at that hop's top, against the guest's element, in eV", "methods_and_checks": ["Plane-wave PAW DFT, on paths that a learned potential proposed, in cells of 100 to 120 atoms that learned potentials quenched. The other methods are single points on them, and PBEsol's and RPBE's are scaled to their own volumes. This missed its check. In 16 scored cases in glasses of metals alone, the main method's mean barrier was on average 48% from the measured activation energy of diffusion (Hahn et al., 1987; Dörner and Mehrer, 1991; Sharma et al., 1994; Faupel et al., 2003; Rigoni et al., 2024), and too low in all, where our mark was 20%. So these single hops' barriers and rates shouldn't be taken for those of long-range diffusion. Changes between guests in one glass were off by a mean of 0.18 eV, or 65% of their measured size, and 8 of the 8 over 0.3 eV had the right sign. Ag's mean barrier in CuZr was 32% over a doubtful measurement that we had set aside beforehand. No solution energy was checked. Sites differ, so in nitrides and carbides a case's mean solution energy has a standard error of about 0.24 eV (34% of its typical size), and its mean barrier one of 0.23 eV (18%). In other hosts those are 0.16 eV (26%) and 0.18 eV (16%)."], "members": [{"member": "amorphous Co₅₀Ta₅₀"}, {"member": "amorphous Ni₅₀Ta₅₀", "note": "In 5 of 6 places it took a host atom's site. Its record has doubts on 2 of 6 places.", "r²SCAN": 2.15, "PBEsol": 2.06, "RPBE": 1.92}, {"member": "amorphous Cu₅₀Ta₅₀", "note": "In 5 of 6 places it took a host atom's site. Its record has doubts on 1 of 6 places.", "r²SCAN": 2.06, "PBEsol": 2.0, "RPBE": 1.87}, {"member": "amorphous Ru₅₀Ta₅₀", "note": "In 2 of 6 places it took a host atom's site. Its record has doubts on 1 of 6 places.", "r²SCAN": 2.19, "PBEsol": 2.12, "RPBE": 2.01}]}]}